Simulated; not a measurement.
{"step": "CF3C(O)2CC(CF3)O* → CC(CF3)O* + CF3C(O)O*", "face": "Rh(100)", "about": "Part of a network of reactions for the thermal atomic layer deposition of Rh on itself. The slab was cut from the crystal at rev-vdW-DF2's lattice (a = 3.811 Å), and is 7.6 Å thick, with its lowest 60% of atoms held. In rev-vdW-DF2 its surface energy is 14% above that of the lowest face that was tried, (111). In rev-vdW-DF2's tests of this slab with Cl, CO and an adatom, a finer k-mesh than the energies' moved an energy of adsorption by up to 0.01 eV (0.6%), a wider cell (where the site was the same) by 0.007 eV (0.4%), and more held layers by 0.02 eV (1.1%), where the percentages are of those energies' mean size.", "method": "Plane-wave PAW DFT in our DFT code. rev-vdW-DF2 made the structures and vibrations, from starts that learned potentials proposed, and r²SCAN+rVV10, optB88-vdW and RPBE are single points on those structures. optB88-vdW is close kin to rev-vdW-DF2, so their agreement shows little, and RPBE has no dispersion, so it binds large fragments too weakly. A star marks what is adsorbed. Each fragment is alone in its cell on a clean face, where a film that grows is crowded and rough. Energies are electronic, with no zero-point energy unless they say so. The slab is Rh125, with its lowest 75 atoms held, in a cell of 1.82 nm² by 25 Å, with a dipole correction. Its k-mesh is 2×2 shifted for structures and 3×3 shifted for energies, which are extrapolated from a Gaussian smearing of 0.2 eV. Each energy had a search for lower electronic states. rev-vdW-DF2's also tested for a magnet, and the other methods have spin only where it found one. Wavenumbers are with the slab held still, so by the reduced mass the stretch of a bond to one of its atoms is too low, by up to about half where that atom is much the lighter. Reactants and products are each at their lowest found, and apart, from runs that aren't among those timed here. Atoms count as bonded within 1.22 times the sum of their covalent radii plus 0.1 Å, and hollows of different stacking aren't told apart.", "search": "The learned potential PET-MAD began 18 scans and 40 guesses with the bonds half made, and refined the lowest, which it also tried at 24 other places. Another learned potential climbed from 32 copies of the lowest tops. DFT tried 4 of the lowest paths, and a lower one may exist. Moves between sites and conformers are taken to be faster than the step. One calculator jumped between all these structures, which is the likely cause of any warning on its trajectory's energy.", "known_errors": ["Against 15 barriers of small molecules on Ru, Rh, Ir and NiAl, derived from measurements (three are those of functionals that match molecular beams, one of them RPBE), the mean absolute error was 0.41 eV (46% of the mean size) in rev-vdW-DF2, 0.50 (55%) in r²SCAN+rVV10, 0.35 (39%) in optB88-vdW and 0.16 (18%) in RPBE. On average rev-vdW-DF2 put the 7 from the gas 0.56 eV (77%) too low, the 5 splittings on the surface 0.29 eV (31%) too low and the 3 recombinations 0.28 eV (22%) too high. In rev-vdW-DF2, 29 differences between them of over 0.2 eV (0.87 on average) were 58% off, and 86% had the right sign. So rev-vdW-DF2 missed our pass mark (0.2 eV and 25%, with differences under 50% off and 85% right in sign). RPBE met it. Trends between faces are barely tested. No measured case had a halogen, a precursor or a large ligand, or was on Mo or a silicide.", "A random 162 steps were searched again on PET-MAD alone, about three times as hard and from another seed. In rev-vdW-DF2 its top was over 0.1 eV lower (about 14% of a typical barrier) in 24, and that much higher in 11. Only 10 of the lower ones were converged saddles that lead to the products, and those were at most 0.5 eV lower.", "As a test of the program alone, VASP made r²SCAN+rVV10 single points on the same structures for 1099 steps of smaller fragments without spin. Its barriers differed from our DFT code's by a mean 0.004 eV (0.6% of their mean size), and by at most 0.03."], "outcome": "The top is a saddle that was converged on DFT's forces, with a negative curvature along its mode. DFT relaxations from its two sides gave the structures before and after it. Those could stop at 0.05 eV/Å, so either may be a shelf and no true minimum.", "top_above_the_reactants_eV": {"rev-vdW-DF2": 0.66, "r²SCAN+rVV10": 0.74, "optB88-vdW": 0.64, "RPBE": 0.52, "range": "0.22 eV, 34% of their mean size (0.10 eV without RPBE)"}, "reaction_energy_eV": {"rev-vdW-DF2": -0.64, "r²SCAN+rVV10": -0.51, "optB88-vdW": -0.62, "RPBE": -1.36, "range": "0.85 eV, 109% of their mean size (0.13 eV without RPBE)", "signs": "agree"}, "rates": {"about": "By transition-state theory, at kT/h over the highest in free energy of the top and the two sides, with no tunnelling, diffusion or count of equivalent paths. Where two fragments meet, a constant is per site, and is to be multiplied by both coverages. The adsorbate's atoms vibrate harmonically on a rigid slab, with imaginary modes and those under 50 cm⁻¹ raised to that, which understates the entropy of what is loosely bound.", "°C": [200, 300, 400], "forward": {"rev-vdW-DF2_zero_point_change_to_the_top_eV": -0.06, "rev-vdW-DF2_prefactor_over_the_top_at_300_°C_per_s": "1.5e+13", "log10_rate_constant_per_s": {"rev-vdW-DF2": [6.6, 7.8, 8.7], "r²SCAN+rVV10": [5.8, 7.2, 8.1], "optB88-vdW": [6.9, 8.1, 8.9], "RPBE": [8.2, 9.1, 9.8], "range": [2.4, 1.9, 1.7], "range_without_RPBE": [1.1, 0.9, 0.8]}}, "backward": {"rev-vdW-DF2_zero_point_change_to_the_top_eV": -0.03, "rev-vdW-DF2_prefactor_over_the_top_at_300_°C_per_s": "1.1e+11", "log10_rate_constant_per_s": {"rev-vdW-DF2": [-2.5, -0.2, 1.5], "r²SCAN+rVV10": [-2.0, 0.3, 1.8], "optB88-vdW": [-2.0, 0.2, 1.8], "RPBE": [-8.6, -5.2, -2.8], "range": [6.6, 5.5, 4.6], "range_without_RPBE": [0.5, 0.5, 0.3]}}}, "in_rev-vdW-DF2": {"apart": {"CF3C(O)2CC(CF3)O*": "O to 2 Rh (×2); C to 2 Rh (×2); O to 1 Rh", "CC(CF3)O*": "C to 4 Rh; C to 1 Rh; O to 1 Rh", "CF3C(O)O*": "O to 1 Rh (×2)"}, "along_the_path": {"before": {"eV_against_the_top_on_the_structures_mesh": -0.37, "parting_C3–C4_Å": 1.57, "bonded": "O to 2 Rh; C to 1 Rh; C to 2 Rh; O to 1 Rh (×2)"}, "top": {"eV_against_the_top_on_the_structures_mesh": 0.0, "parting_C3–C4_Å": 2.06, "bonded": "O to 2 Rh; C to 1 Rh; C to 2 Rh; O to 1 Rh (×2)"}, "after": {"eV_against_the_top_on_the_structures_mesh": -1.32, "parting_C3–C4_Å": 4.19, "bonded": "O to 1 Rh (×3); C to 1 Rh; C to 4 Rh"}}, "at_the_top": {"bonds_to_the_slab_Å": {"O1–Rh(s)": [2.1, 2.16], "C2–Rh(s)": [2.33], "C3–Rh(s)": [1.98, 2.04], "O5–Rh(s)": [2.02], "O6–Rh(s)": [1.98]}, "own_bonds_Å": {"O1–C2": 1.36, "C2–C3": 1.43, "C4–O5": 1.31, "C4–O6": 1.32, "C4–C7": 1.56, "C7–F8": 1.34, "C7–F9": 1.35, "C7–F10": 1.35, "C2–C11": 1.54, "C11–F12": 1.35, "C11–F13": 1.36, "C11–F14": 1.35}, "bader_charge_e": -1.51, "bader_charges_e": {"O1": -0.96, "C2": 0.5, "C3": -0.25, "C4": 1.39, "O5": -1.01, "O6": -1.01, "C7": 1.79, "F8": -0.62, "F9": -0.62, "F10": -0.61, "C11": 1.78, "F12": -0.63, "F13": -0.63, "F14": -0.61}, "work_function_eV": {"clean": 5.37, "with_it": 5.88}, "d_band_centre_of_the_bonded_atoms_when_clean_eV": -1.69, "largest_move_of_a_slab_atom_Å": 0.11, "wavenumbers_cm-1": "426i 48 53 60 64 90 118 133 138 157 187 188 218 282 317 334 346 379 447 452 486 503 510 520 572 599 616 631 663 686 759 798 1041 1062 1066 1100 1115 1140 1157 1201 1224 1256", "structure_Å": "O1 0.00 0.00 1.63; C2 1.21 -0.52 1.93; C3 2.42 0.13 1.54; C4 4.28 0.18 2.43; O5 4.78 -0.98 2.05; O6 4.76 1.31 1.97; C7 4.07 0.31 3.97; F8 3.78 -0.86 4.55; F9 3.10 1.20 4.25; F10 5.22 0.77 4.52; C11 1.09 -1.55 3.07; F12 2.14 -2.39 3.11; F13 -0.03 -2.30 2.93; F14 0.99 -0.92 4.26; Rh(s) -0.26 1.48 0.07; Rh(s) -0.31 -1.34 0.04; Rh(s) 2.40 -1.31 0.10; Rh(s) 2.42 1.46 0.07; Rh(s) 5.14 -1.30 0.09; Rh(s) 5.15 1.49 0.03"}}, "notes": ["Whatever has over nine atoms other than H is in a wider cell than the rest. Each energy is taken against its own cell's clean slab."], "run_times": ["a search for a fragment's poses with the learned potential PET-MAD (139 atoms): 1,555 s on 16 vCPUs (AMD EPYC).", "a search for a step's saddles with the learned potential PET-MAD (139 atoms): 2,459 s on 16 vCPUs (Intel Xeon).", "rev-vdW-DF2 search for a saddle and its ends in our DFT code, with the learned potential PET-MAD choosing the steps, 2 runs (139 atoms): 2,999 to 7,981 s each on 16 vCPUs (Intel Xeon).", "rev-vdW-DF2 relaxation of a slab in our DFT code (125 atoms): 209 s on 16 vCPUs (Intel Xeon).", "a run of our DFT code that needed more memory, 2 runs (125 to 139 atoms): 370 to 912 s each on 16 vCPUs (Intel Xeon).", "rev-vdW-DF2 single point on a slab in our DFT code, with a search for lower electronic states, 2 runs (125 to 139 atoms): 500 to 1,073 s each on 32 vCPUs (AMD EPYC, Intel Xeon).", "r²SCAN+rVV10 single point on a slab in our DFT code, with a search for lower electronic states, 2 runs (125 to 139 atoms): 561 to 678 s each on 16 vCPUs (Intel Xeon).", "optB88-vdW single point on a slab in our DFT code, with a search for lower electronic states, 2 runs (125 to 139 atoms): 151 to 165 s each on 16 vCPUs (AMD EPYC).", "RPBE single point on a slab in our DFT code, with a search for lower electronic states, 2 runs (125 to 139 atoms): 158 to 285 s each on 16 vCPUs (AMD EPYC, Intel Xeon).", "rev-vdW-DF2 single point on a slab in our DFT code, with a search for lower electronic states (125 atoms): 210 s on 16 vCPUs (Intel Xeon).", "searches for saddles and their ends with a learned potential, and not DFT (139 atoms): 23 s on one shared H100.", "rev-vdW-DF2 force constants of an adsorbate by finite differences in our DFT code, 3 runs (139 atoms): 1,313 to 2,743 s each on 16 vCPUs (Intel Xeon)."]}